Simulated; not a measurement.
{"formula": "CoIrPd", "space_group": "Pmmn", "property": "electric field gradients and quadrupole couplings", "method": {"name": "r²SCAN", "program": "our DFT code", "known_error": "These runs use our DFT code's usual PAW data, as the ground state did."}, "notes": ["The gradients are for atoms at rest. Vzz is the tensor's principal value of largest size. A coupling is the size of eQVzz/h, for the isotope's tabulated quadrupole moment Q (Stone, IAEA, INDC(NDS)-0833, 2021).", "Spin–orbit coupling is left out, which can move the gradients at and beside Ir. In our tests it moved some heavy elements' by next to nothing, and Bi's in Bi₂Se₃ by over half.", "The gradients are those of the magnetic state, whose order, uneven filling of the orbitals or slight distortion can give a site a gradient or an asymmetry that the structure's symmetry forbids. Where it makes a site's atoms differ, the largest is given. An NQR line leaves out the hyperfine field of that order, which would split it.", "The remaining notes are on the crystal's structure and ground state.", "r²SCAN puts the magnetic metals Cr, Fe and Co too low in energy beside many of their compounds, so one that has been made can seem unstable, most of all where that element is among its competing phases.", "r²SCAN can give a metal moments that are too large, or that the real one lacks, and can choose the wrong order."], "caution": "Some of these results are doubtful; see the notes after them.", "values": {"sites": {"Co": {"Vzz_1e21_V_per_m2": -1.84, "asymmetry": 0.75, "isotope": "59Co", "quadrupole_coupling_size_MHz": 18.6, "highest_NQR_line_MHz": 3.76}, "Ir": {"Vzz_1e21_V_per_m2": 5.84, "asymmetry": 0.01, "Vzz_axis": "along b", "isotope": "191Ir", "quadrupole_coupling_size_MHz": 115, "highest_NQR_line_MHz": 57.6}, "Pd": {"Vzz_1e21_V_per_m2": 0.88, "asymmetry": 0.93, "isotope": "105Pd", "quadrupole_coupling_size_MHz": 14.0, "highest_NQR_line_MHz": 3.75}}}, "structure": {"origin_choice": 2, "cell": {"a": 2.681, "b": 3.739, "c": 8.082}, "sites": [["Co", "2a", 0.25, 0.25, 0.2436], ["Ir", "2a", 0.25, 0.25, 0.9204], ["Pd", "2a", 0.25, 0.25, 0.5907]], "relaxed_in": "r²SCAN", "starting_structure": "a calculated one from the Alexandria database"}, "ground_state": {"method": "r²SCAN", "program": "our DFT code", "energy_above_hull_meV_per_atom": 85, "magnetic_order": "ferromagnetic"}, "notes_on_the_results": {"notes": ["By Löwdin's projections in our DFT code, Ir's d orbitals hold 7.93 electrons, and dxy + dx²−y² − (dxz + dyz)/2 − dz² is +0.04, with z along the axis of Vzz. These counts move charge from anions to cations, so they compare only between sites with like neighbours, and to about 0.03 electron. A positive imbalance makes Vzz more positive, but uneven p orbitals, which aren't counted, often outweigh it.", "The gradient at Pd is what is left of large parts that cancel. In our repeats of gradients over 0.3 × 10²¹ V/m² that passed our other checks, our DFT code's and VASP's sizes differed by over a quarter at 3 of 36 sites of Pd.", "The gradient at Ir is less sure than the known error says.", "At Co and Pd, a coarser mesh of k-points may change the gradient by up to a quarter, or by 0.04 × 10²¹ V/m² where it is small.", "Where the asymmetry is near 1, Vzz's sign and axis say little."]}, "run_times": {"this_property": ["Our DFT code, r²SCAN single point with electric field gradients (6 atoms, 4,620 k-points, spin-polarised): 50 s on 16 vCPUs (Intel Xeon).", "Our DFT code, r²SCAN single point with electric field gradients on a coarser k-mesh as a check (6 atoms, 2,340 k-points, spin-polarised): 77 s on 4 vCPUs (Intel Xeon).", "Our DFT code, r²SCAN single point (6 atoms, 1,008 k-points, spin-polarised): 74 s on 4 vCPUs (AMD EPYC).", "Together these used 23 vCPU-minutes."]}}